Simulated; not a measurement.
{"series": "on several surfaces: MgCp₂ dissociates at its bond to Cp", "what_changes": "the surface", "about": "These values are gathered from the members' own records, and the series may have further members that aren't given here. A pair of members is compared in the methods that have both. The methods disagree on it if two put it in opposite orders, each by more than any stated margin, and it's otherwise too close to tell if one is within that margin. Signs are counted likewise. A percentage is null where the mean size is within the margin. Agreement between methods doesn't show that they're right.", "quantities": [{"quantity": "the barrier from the lowest earlier minimum on the surface to the saddle, in eV", "methods_and_checks": [{"for": ["bare Ge(100), with buckled dimers (p(2×2))", "bare Si(100), with buckled dimers (p(2×2))"], "about": "Plane-wave PAW DFT on slabs in the DFT code, with no zero-point terms. A learned potential proposed the structures, r²SCAN+rVV10 converged them, and any other method is a single point on those. This sort of step missed our check against measurements. Against 2 measured activation energies of water's and methanol's sticking on Si(001), with zero-point terms added, r²SCAN+rVV10 was off by 0.45 eV on average (123% of their mean size), and too low in each. On the same structures the error was 0.27 eV (74%) in HSE06-D3(BJ), 0.33 eV (92%) in rev-vdW-DF2, 0.15 eV (40%) in RPBE. An apparent activation energy of sticking is only a rough measure of the saddle's energy from the gas. No precursor was checked. RPBE has no dispersion term, so can put a state that dispersion binds, as it does a large adsorbed molecule, far too high. The methods' agreement is therefore also counted without it."}, {"for": ["bare TiN(100)", "bare cubic TaN(100), distorted"], "about": "Plane-wave PAW DFT on slabs in the DFT code, with no zero-point terms. A learned potential proposed the structures, r²SCAN+rVV10 converged them, and any other method is a single point on those. This sort of step missed our check against measurements. Against 10 barriers from the gas to the dissociation of H₂, CH₄ and NH₃ on elemental metals, derived from experiments, r²SCAN+rVV10 was off by 0.34 eV on average (55% of their mean size), and too low in 9. Of 24 differences over 0.3 eV between those cases, r²SCAN+rVV10 had the right sign in 24, and was off by 0.26 eV (35%) on average. Most of the references are for a rigid face, where ours relaxes. That of H₂ on Ru is on the way in from the gas, where ours is a later saddle. No precursor was checked. RPBE has no dispersion term, so can put a state that dispersion binds, as it does a large adsorbed molecule, far too high. The methods' agreement is therefore also counted without it."}], "members": [{"member": "bare Ge(100), with buckled dimers (p(2×2))", "note": "Its own record lists a doubt. Its barrier is out of a deeper well, in which a bond has already changed.", "r²SCAN+rVV10": 0.61, "HSE06-D3(BJ)": 0.52, "rev-vdW-DF2": 0.6, "RPBE": 1.0}, {"member": "bare Si(100), with buckled dimers (p(2×2))", "note": "Its own record lists a doubt. Its barrier is out of a deeper well, in which a bond has already changed.", "r²SCAN+rVV10": 0.69, "HSE06-D3(BJ)": 0.59, "rev-vdW-DF2": 0.66, "RPBE": 0.72}, {"member": "bare TiN(100)", "note": "Its value was withheld."}, {"member": "bare cubic TaN(100), distorted", "note": "No path was found."}], "agreement": {"margin": 0.03, "all methods but RPBE": {"on_each_member's_sign": {"agree": 2, "disagree": 0}, "on_each_pair's_order": {"agree": 1, "disagree": 0}}, "all methods": {"on_each_member's_sign": {"agree": 2, "disagree": 0}, "on_each_pair's_order": {"agree": 0, "disagree": 1}}, "HSE06-D3(BJ) against r²SCAN+rVV10": {"on_each_member's_sign": {"agree": 2, "disagree": 0}, "on_each_pair's_order": {"agree": 1, "disagree": 0}, "mean_difference": -0.095, "mean_absolute_difference_as_percent_of_the_mean_size": 14.6, "mean_absolute_difference_in_changes_between_members_as_percent_of_their_mean_size": 12.5}, "rev-vdW-DF2 against r²SCAN+rVV10": {"on_each_member's_sign": {"agree": 2, "disagree": 0}, "on_each_pair's_order": {"agree": 1, "disagree": 0}, "mean_difference": -0.02, "mean_absolute_difference_as_percent_of_the_mean_size": 3.1, "mean_absolute_difference_in_changes_between_members_as_percent_of_their_mean_size": 25.0}, "RPBE against r²SCAN+rVV10": {"on_each_member's_sign": {"agree": 2, "disagree": 0}, "on_each_pair's_order": {"agree": 0, "disagree": 1}, "mean_difference": 0.21, "mean_absolute_difference_as_percent_of_the_mean_size": 32.3, "mean_absolute_difference_in_changes_between_members_as_percent_of_their_mean_size": 450.0}}}, {"quantity": "the largest rise on the whole way from the reactants to the products, any desorption included, in eV", "methods_and_checks": [{"for": ["bare Ge(100), with buckled dimers (p(2×2))", "bare Si(100), with buckled dimers (p(2×2))"], "about": "Plane-wave PAW DFT on slabs in the DFT code, with no zero-point terms. A learned potential proposed the structures, r²SCAN+rVV10 converged them, and any other method is a single point on those. This sort of step missed our check against measurements. Against 2 measured activation energies of water's and methanol's sticking on Si(001), with zero-point terms added, r²SCAN+rVV10 was off by 0.45 eV on average (123% of their mean size), and too low in each. On the same structures the error was 0.27 eV (74%) in HSE06-D3(BJ), 0.33 eV (92%) in rev-vdW-DF2, 0.15 eV (40%) in RPBE. An apparent activation energy of sticking is only a rough measure of the saddle's energy from the gas. No precursor was checked. RPBE has no dispersion term, so can put a state that dispersion binds, as it does a large adsorbed molecule, far too high. The methods' agreement is therefore also counted without it."}, {"for": ["bare TiN(100)", "bare cubic TaN(100), distorted"], "about": "Plane-wave PAW DFT on slabs in the DFT code, with no zero-point terms. A learned potential proposed the structures, r²SCAN+rVV10 converged them, and any other method is a single point on those. This sort of step missed our check against measurements. Against 10 barriers from the gas to the dissociation of H₂, CH₄ and NH₃ on elemental metals, derived from experiments, r²SCAN+rVV10 was off by 0.34 eV on average (55% of their mean size), and too low in 9. Of 24 differences over 0.3 eV between those cases, r²SCAN+rVV10 had the right sign in 24, and was off by 0.26 eV (35%) on average. Most of the references are for a rigid face, where ours relaxes. That of H₂ on Ru is on the way in from the gas, where ours is a later saddle. No precursor was checked. RPBE has no dispersion term, so can put a state that dispersion binds, as it does a large adsorbed molecule, far too high. The methods' agreement is therefore also counted without it."}], "members": [{"member": "bare Ge(100), with buckled dimers (p(2×2))", "note": "Its own record lists a doubt. Its barrier is out of a deeper well, in which a bond has already changed.", "r²SCAN+rVV10": 0.61, "HSE06-D3(BJ)": 0.52, "rev-vdW-DF2": 0.6, "RPBE": 1.13}, {"member": "bare Si(100), with buckled dimers (p(2×2))", "note": "Its own record lists a doubt. Its barrier is out of a deeper well, in which a bond has already changed.", "r²SCAN+rVV10": 0.69, "HSE06-D3(BJ)": 0.59, "rev-vdW-DF2": 0.66, "RPBE": 0.72}, {"member": "bare TiN(100)", "note": "Its value was withheld."}, {"member": "bare cubic TaN(100), distorted", "note": "No path was found."}], "agreement": {"margin": 0.03, "all methods but RPBE": {"on_each_member's_sign": {"agree": 2, "disagree": 0}, "on_each_pair's_order": {"agree": 1, "disagree": 0}}, "all methods": {"on_each_member's_sign": {"agree": 2, "disagree": 0}, "on_each_pair's_order": {"agree": 0, "disagree": 1}}, "HSE06-D3(BJ) against r²SCAN+rVV10": {"on_each_member's_sign": {"agree": 2, "disagree": 0}, "on_each_pair's_order": {"agree": 1, "disagree": 0}, "mean_difference": -0.095, "mean_absolute_difference_as_percent_of_the_mean_size": 14.6, "mean_absolute_difference_in_changes_between_members_as_percent_of_their_mean_size": 12.5}, "rev-vdW-DF2 against r²SCAN+rVV10": {"on_each_member's_sign": {"agree": 2, "disagree": 0}, "on_each_pair's_order": {"agree": 1, "disagree": 0}, "mean_difference": -0.02, "mean_absolute_difference_as_percent_of_the_mean_size": 3.1, "mean_absolute_difference_in_changes_between_members_as_percent_of_their_mean_size": 25.0}, "RPBE against r²SCAN+rVV10": {"on_each_member's_sign": {"agree": 2, "disagree": 0}, "on_each_pair's_order": {"agree": 0, "disagree": 1}, "mean_difference": 0.275, "mean_absolute_difference_as_percent_of_the_mean_size": 42.3, "mean_absolute_difference_in_changes_between_members_as_percent_of_their_mean_size": 612.5}}}, {"quantity": "the saddle's energy from the gas, in eV", "methods_and_checks": [{"for": ["bare Ge(100), with buckled dimers (p(2×2))", "bare Si(100), with buckled dimers (p(2×2))"], "about": "Plane-wave PAW DFT on slabs in the DFT code, with no zero-point terms. A learned potential proposed the structures, r²SCAN+rVV10 converged them, and any other method is a single point on those. This sort of step missed our check against measurements. Against 2 measured activation energies of water's and methanol's sticking on Si(001), with zero-point terms added, r²SCAN+rVV10 was off by 0.45 eV on average (123% of their mean size), and too low in each. On the same structures the error was 0.27 eV (74%) in HSE06-D3(BJ), 0.33 eV (92%) in rev-vdW-DF2, 0.15 eV (40%) in RPBE. An apparent activation energy of sticking is only a rough measure of the saddle's energy from the gas. No precursor was checked. RPBE has no dispersion term, so can put a state that dispersion binds, as it does a large adsorbed molecule, far too high. The methods' agreement is therefore also counted without it."}, {"for": ["bare TiN(100)", "bare cubic TaN(100), distorted"], "about": "Plane-wave PAW DFT on slabs in the DFT code, with no zero-point terms. A learned potential proposed the structures, r²SCAN+rVV10 converged them, and any other method is a single point on those. This sort of step missed our check against measurements. Against 10 barriers from the gas to the dissociation of H₂, CH₄ and NH₃ on elemental metals, derived from experiments, r²SCAN+rVV10 was off by 0.34 eV on average (55% of their mean size), and too low in 9. Of 24 differences over 0.3 eV between those cases, r²SCAN+rVV10 had the right sign in 24, and was off by 0.26 eV (35%) on average. Most of the references are for a rigid face, where ours relaxes. That of H₂ on Ru is on the way in from the gas, where ours is a later saddle. No precursor was checked. RPBE has no dispersion term, so can put a state that dispersion binds, as it does a large adsorbed molecule, far too high. The methods' agreement is therefore also counted without it."}], "members": [{"member": "bare Ge(100), with buckled dimers (p(2×2))", "note": "Its own record lists a doubt. Its barrier is out of a deeper well, in which a bond has already changed.", "r²SCAN+rVV10": -0.75, "HSE06-D3(BJ)": -1.0, "rev-vdW-DF2": -0.5, "RPBE": 1.13}, {"member": "bare Si(100), with buckled dimers (p(2×2))", "note": "Its own record lists a doubt. Its barrier is out of a deeper well, in which a bond has already changed.", "r²SCAN+rVV10": -1.05, "HSE06-D3(BJ)": -1.27, "rev-vdW-DF2": -0.99, "RPBE": 0.33}, {"member": "bare TiN(100)", "note": "Its value was withheld."}, {"member": "bare cubic TaN(100), distorted", "note": "No path was found."}], "agreement": {"margin": 0.03, "all methods but RPBE": {"on_each_member's_sign": {"agree": 2, "disagree": 0}, "on_each_pair's_order": {"agree": 1, "disagree": 0}}, "all methods": {"on_each_member's_sign": {"agree": 0, "disagree": 2}, "on_each_pair's_order": {"agree": 1, "disagree": 0}}, "HSE06-D3(BJ) against r²SCAN+rVV10": {"on_each_member's_sign": {"agree": 2, "disagree": 0}, "on_each_pair's_order": {"agree": 1, "disagree": 0}, "mean_difference": -0.235, "mean_absolute_difference_as_percent_of_the_mean_size": 26.1, "mean_absolute_difference_in_changes_between_members_as_percent_of_their_mean_size": 10.0}, "rev-vdW-DF2 against r²SCAN+rVV10": {"on_each_member's_sign": {"agree": 2, "disagree": 0}, "on_each_pair's_order": {"agree": 1, "disagree": 0}, "mean_difference": 0.155, "mean_absolute_difference_as_percent_of_the_mean_size": 17.2, "mean_absolute_difference_in_changes_between_members_as_percent_of_their_mean_size": 63.3}, "RPBE against r²SCAN+rVV10": {"on_each_member's_sign": {"agree": 0, "disagree": 2}, "on_each_pair's_order": {"agree": 1, "disagree": 0}, "mean_difference": 1.63, "mean_absolute_difference_as_percent_of_the_mean_size": 181.1, "mean_absolute_difference_in_changes_between_members_as_percent_of_their_mean_size": 166.7}}}, {"quantity": "the adsorption energy, in eV", "methods_and_checks": [{"for": ["bare Ge(100), with buckled dimers (p(2×2))", "bare Si(100), with buckled dimers (p(2×2))"], "about": "Plane-wave PAW DFT on slabs in the DFT code, with no zero-point terms. A learned potential proposed the structures, r²SCAN+rVV10 converged them, and any other method is a single point on those. This sort of step missed our check against measurements. Against 2 measured activation energies of water's and methanol's sticking on Si(001), with zero-point terms added, r²SCAN+rVV10 was off by 0.45 eV on average (123% of their mean size), and too low in each. On the same structures the error was 0.27 eV (74%) in HSE06-D3(BJ), 0.33 eV (92%) in rev-vdW-DF2, 0.15 eV (40%) in RPBE. An apparent activation energy of sticking is only a rough measure of the saddle's energy from the gas. No precursor was checked. RPBE has no dispersion term, so can put a state that dispersion binds, as it does a large adsorbed molecule, far too high. The methods' agreement is therefore also counted without it."}, {"for": ["bare cubic TaN(100), distorted"], "about": "Plane-wave PAW DFT on slabs in the DFT code, with no zero-point terms. A learned potential proposed the structures, r²SCAN+rVV10 converged them, and any other method is a single point on those. This sort of step missed our check against measurements. Against 10 barriers from the gas to the dissociation of H₂, CH₄ and NH₃ on elemental metals, derived from experiments, r²SCAN+rVV10 was off by 0.34 eV on average (55% of their mean size), and too low in 9. Of 24 differences over 0.3 eV between those cases, r²SCAN+rVV10 had the right sign in 24, and was off by 0.26 eV (35%) on average. Most of the references are for a rigid face, where ours relaxes. That of H₂ on Ru is on the way in from the gas, where ours is a later saddle. No precursor was checked. RPBE has no dispersion term, so can put a state that dispersion binds, as it does a large adsorbed molecule, far too high. The methods' agreement is therefore also counted without it."}], "members": [{"member": "bare Ge(100), with buckled dimers (p(2×2))", "note": "Its own record lists a doubt. Its barrier is out of a deeper well, in which a bond has already changed.", "r²SCAN+rVV10": -0.96, "HSE06-D3(BJ)": -1.07, "rev-vdW-DF2": -0.76, "RPBE": 0.32}, {"member": "bare Si(100), with buckled dimers (p(2×2))", "note": "Its own record lists a doubt. Its barrier is out of a deeper well, in which a bond has already changed.", "r²SCAN+rVV10": -1.11, "HSE06-D3(BJ)": -1.27, "rev-vdW-DF2": -1.01, "RPBE": 0.08}, {"member": "bare cubic TaN(100), distorted", "note": "Its own record lists a doubt.", "r²SCAN+rVV10": -2.2, "rev-vdW-DF2": -1.76, "RPBE": 0.59}], "agreement": {"margin": 0.03, "all methods but RPBE": {"on_each_member's_sign": {"agree": 3, "disagree": 0}, "on_each_pair's_order": {"agree": 3, "disagree": 0}}, "all methods": {"on_each_member's_sign": {"agree": 0, "disagree": 3}, "on_each_pair's_order": {"agree": 1, "disagree": 2}}, "rev-vdW-DF2 against r²SCAN+rVV10": {"on_each_member's_sign": {"agree": 3, "disagree": 0}, "on_each_pair's_order": {"agree": 3, "disagree": 0}, "mean_difference": 0.247, "mean_absolute_difference_as_percent_of_the_mean_size": 17.3, "mean_absolute_difference_in_changes_between_members_as_percent_of_their_mean_size": 27.4}, "HSE06-D3(BJ) against r²SCAN+rVV10": {"on_each_member's_sign": {"agree": 2, "disagree": 0}, "on_each_pair's_order": {"agree": 1, "disagree": 0}, "mean_difference": -0.135, "mean_absolute_difference_as_percent_of_the_mean_size": 13.0, "mean_absolute_difference_in_changes_between_members_as_percent_of_their_mean_size": 33.3}, "RPBE against r²SCAN+rVV10": {"on_each_member's_sign": {"agree": 0, "disagree": 3}, "on_each_pair's_order": {"agree": 1, "disagree": 2}, "mean_difference": 1.75, "mean_absolute_difference_as_percent_of_the_mean_size": 123.2, "mean_absolute_difference_in_changes_between_members_as_percent_of_their_mean_size": 129.0}}}, {"quantity": "the reaction energy, in eV", "methods_and_checks": [{"for": ["bare Ge(100), with buckled dimers (p(2×2))", "bare Si(100), with buckled dimers (p(2×2))"], "about": "Plane-wave PAW DFT on slabs in the DFT code, with no zero-point terms. A learned potential proposed the structures, r²SCAN+rVV10 converged them, and any other method is a single point on those. This sort of step missed our check against measurements. Against 2 measured activation energies of water's and methanol's sticking on Si(001), with zero-point terms added, r²SCAN+rVV10 was off by 0.45 eV on average (123% of their mean size), and too low in each. On the same structures the error was 0.27 eV (74%) in HSE06-D3(BJ), 0.33 eV (92%) in rev-vdW-DF2, 0.15 eV (40%) in RPBE. An apparent activation energy of sticking is only a rough measure of the saddle's energy from the gas. No precursor was checked. RPBE has no dispersion term, so can put a state that dispersion binds, as it does a large adsorbed molecule, far too high. The methods' agreement is therefore also counted without it."}, {"for": ["bare TiN(100)", "bare cubic TaN(100), distorted"], "about": "Plane-wave PAW DFT on slabs in the DFT code, with no zero-point terms. A learned potential proposed the structures, r²SCAN+rVV10 converged them, and any other method is a single point on those. This sort of step missed our check against measurements. Against 10 barriers from the gas to the dissociation of H₂, CH₄ and NH₃ on elemental metals, derived from experiments, r²SCAN+rVV10 was off by 0.34 eV on average (55% of their mean size), and too low in 9. Of 24 differences over 0.3 eV between those cases, r²SCAN+rVV10 had the right sign in 24, and was off by 0.26 eV (35%) on average. Most of the references are for a rigid face, where ours relaxes. That of H₂ on Ru is on the way in from the gas, where ours is a later saddle. No precursor was checked. RPBE has no dispersion term, so can put a state that dispersion binds, as it does a large adsorbed molecule, far too high. The methods' agreement is therefore also counted without it."}], "members": [{"member": "bare Ge(100), with buckled dimers (p(2×2))", "note": "Its own record lists a doubt. Its barrier is out of a deeper well, in which a bond has already changed.", "r²SCAN+rVV10": -1.39, "HSE06-D3(BJ)": -1.53, "rev-vdW-DF2": -1.08, "RPBE": 0.2}, {"member": "bare Si(100), with buckled dimers (p(2×2))", "note": "Its own record lists a doubt. Its barrier is out of a deeper well, in which a bond has already changed.", "r²SCAN+rVV10": -2.14, "HSE06-D3(BJ)": -2.3, "rev-vdW-DF2": -2.01, "RPBE": -0.69}, {"member": "bare TiN(100)", "note": "Its own record lists a doubt.", "rev-vdW-DF2": -0.79, "RPBE": 1.11}, {"member": "bare cubic TaN(100), distorted", "note": "Its own record lists a doubt.", "r²SCAN+rVV10": -1.93, "rev-vdW-DF2": -1.68, "RPBE": 0.58}]}]}